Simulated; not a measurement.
{"formula": "CuAs2O4", "space_group": "P4_2/mbc", "property": "the electronic and static permittivities, Born charges and optical vibrations at Γ", "method": {"name": "the dielectric response, starting from the crystal as relaxed in PBE", "program": "our DFT code", "run_in": "PBE", "as_run": ["Our DFT code calculated the response to a field and the vibrations at Γ by perturbation theory in PBE, for the relaxed crystal, in its magnetic order and averaged over that order's domains."], "by_quantity": ["birefringence: PBE, of the electrons alone, at long wavelengths; in size", "refractive index: PBE, of the electrons alone, at long wavelengths"], "in_general": "Perturbation theory gives the electronic permittivity and, except in most magnets, the Born charges. Where it can't take the ground state's functional, another stands in. Harmonic vibrations give the ions' part. Against measurements, r²SCAN's electronic permittivity was typically 5% off (HSE06's 2%), at worst 31% high or 66% low, and the top frequency 3%. Across 120 crystals, r²SCAN's static permittivity was typically 4% off below 20, and 21% above. Our DFT code gives the electrons' response and force constants. A repeat uses VASP. Our own scripts take slopes where runs give only forces or Berry phases, impose symmetry and sum rules, find the modes, and apply Gonze and Lee's formulas.", "caveats": ["In our tests r²SCAN's ε∞ was 7% above measurement in GaAs, but 29% in Cu₂O, whose band edge has d states."]}, "notes": ["Our DFT code calculated the response to a field and the vibrations at Γ by perturbation theory in PBE, for the relaxed crystal, in its magnetic order and averaged over that order's domains."], "caution": "Some of these results are doubtful; see the notes after them.", "values": {"electronic_permittivity": 4.18, "static_permittivity": 7.8, "refractive_index": 2.045, "birefringence": 0.454, "lowest_optical_vibration_at_Γ_in_cm⁻¹": 16, "highest_vibration_at_Γ_without_the_longitudinal_shift_in_cm⁻¹": 734, "highest_vibration_at_Γ_with_the_longitudinal_shift_in_cm⁻¹": 734}, "structure": {"cell": {"a": 9.164, "c": 5.645}, "sites": [["Cu", "4d", 0, 0.5, 0.25], ["As", "8h", 0.1537, 0.2156, 0], ["O", "8g", 0.2168, 0.7168, 0.25], ["O", "8h", 0.1131, 0.4081, 0]], "relaxed_in": "PBE", "starting_structure": "a measured one from the Crystallography Open Database"}, "notes_on_the_results": {"notes": ["Electronic permittivity ε∞, with the ions held: 3.54 in the plane of a and b and 5.46 along c, with a mean of 4.18. Well below the gap and above the vibrations, the mean gives a refractive index of 2.045, and the birefringence is 0.454, with the higher index for a field along c. In PBE, whose gaps are usually too narrow, the least direct gap is only 0.98 eV, so the index and the figures that follow from it may be too large. In our tests r²SCAN's ε∞ was 7% above measurement in GaAs, but 29% in Cu₂O, whose band edge has d states.", "Born charges in e, as means over directions: Cu +1.79 (principal values +1.39, +1.74 and +2.24), As +2.66 (principal values +1.43, +2.74 and +3.80), O1 −2.00 (principal values −4.04, −1.48 and −0.47), O2 −1.55 (principal values −2.54, −1.39 and −0.73).", "Static permittivity, with the ions free and the cell held: 6.11 in the plane of a and b and 11.3 along c, with a mean of 7.83. Of the 3.65 that the ions add to the mean, 1.73 comes from the vibration at 440 cm⁻¹ (kinetic energy 85% O and 15% As) and 0.59 from that at 41 cm⁻¹ (54% Cu, 27% As and 19% O). The polar vibrations' mean frequency, weighted by what each adds and taken over inverse squares, is 96 cm⁻¹.", "Optical vibrations at Γ, without the longitudinal shift, run from 16 to 734 cm⁻¹, and number 81. The lowest one's kinetic energy is 72% As and 28% O, and the highest one's 90% O. With the field that a long polar wave brings, the polar vibrations reach 722 cm⁻¹ at most, so the highest frequency is still the 734 of one that isn't polar.", "The lowest frequency is too near zero to tell whether the crystal would distort, since for such a vibration a real one under 20 cm⁻¹ can't be told from an imaginary one."], "on_the_method": {"caveats": ["In PBE, whose gaps are usually too narrow, the least direct gap is only 0.98 eV, so the index and the figures that follow from it may be too large.", "The lowest frequency is too near zero to tell whether the crystal would distort, since for such a vibration a real one under 20 cm⁻¹ can't be told from an imaginary one."]}}, "run_times": {"this_calculation": ["Our DFT code, PBE DFPT Γ-point phonons, permittivity and Born charges with their ground state (56 atoms, 36 k-points, 4×4×4 k-mesh for the field's response in a reduced basis, spin-polarised): 2.5 h on 32 vCPUs (AMD EPYC)."]}}